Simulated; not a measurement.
{"formula": "Nb4RhC2", "space_group": "Cmcm", "property": "plasma frequency and Fermi velocity", "method": {"name": "r²SCAN", "program": "The DFT code and BoltzTraP2 26.3.1", "known_error": "In our tests on 28 metals, its plasma frequencies missed the measured ones by 13% in the median and were mostly too high, most of all in the magnets Fe and FeSn, at 1.7 and 2.6 times the measured."}, "notes": ["BoltzTraP2 interpolated the bands from 3470 irreducible k-points. The sums over the Fermi surface are at 300 K, without spin–orbit coupling. The plasma frequency is Drude's, unscreened. All electrons are taken to have one mean free path λ, which isn't calculated. Correlations that make electrons heavier are left out."], "values": {"plasma_frequency_eV": 3.15, "rms_fermi_velocity_1e5_m_per_s": 3.27, "resistivity_times_mean_free_path_1e-16_ohm_m2": 17.5, "lowest_plasma_frequency_eV": 2.38, "highest_plasma_frequency_eV": 3.97, "resistivity_times_mean_free_path_along_best_axis_1e-16_ohm_m2": 12.0, "resistivity_times_mean_free_path_along_worst_axis_1e-16_ohm_m2": 27.3}, "structure": {"cell": {"a": 3.202, "b": 10.725, "c": 11.379}, "sites": [["Nb", "4a", 0, 0, 0], ["Nb", "4c", 0, 0.4192, 0.25], ["Nb", "8f", 0, 0.2641, 0.6058], ["Rh", "4c", 0, 0.1069, 0.25], ["C", "8f", 0, 0.3657, 0.0617]], "relaxed_in": "r²SCAN", "starting_structure": "a calculated one from the Alexandria database"}, "ground_state": {"method": "r²SCAN", "program": "dft", "energy_above_hull_meV_per_atom": 43, "magnetic_order": "none"}, "notes_on_the_results": {"notes": ["The plasma frequency is 3.97 eV along a, 2.90 along b and 2.38 along c, with a root mean square of 3.15. On their own k-mesh, these sums have 0.50 states per eV and atom at the Fermi level.", "The resistivity times λ is 12.0 × 10⁻¹⁶ Ω m² along a, 19.2 along b and 27.3 along c, with a harmonic mean of 17.5."]}, "run_times": {"this_property": ["r²SCAN single point with band energies, 12 runs (14 atoms, 240 k-points): from 11 s (bands at 96 k-points) to 93 s (bands at 1,156 k-points) on 16 vCPUs, summing to 6.2 min.", "BoltzTraP2, band interpolation and Boltzmann transport, 4 runs (14 atoms): from 5 s (7 bands, 96 irreducible k-points) to 14 s (8 bands, 1,292 irreducible k-points) on 4 vCPUs (AMD EPYC), summing to 30 s.", "BoltzTraP2, band interpolation and Boltzmann transport (14 atoms, 8 bands, 3,470 irreducible k-points): 35 s on 32 vCPUs (Intel Xeon).", "Together these used 2.0 vCPU-hours."]}}